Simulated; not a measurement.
{"formula": "Sr5P8", "space_group": "C2/m", "property": "point defect", "of": {"defect": "O on P's site", "site": ["P", "4i", 0.2891, 0, 0.7391]}, "method": {"name": "DD-RSH-CAM supercell at one k-point, with the atoms held where r²SCAN+rVV10 left them after a search in PBEsol, and corrected for its size", "program": "VASP 6.6.1, with our DFT code for the band gap and the permittivities, and pydefect 0.10.1 for the correction", "known_error": "Seventeen donors' levels were 0.19 eV from measured ones on average, but the six deeper than 0.1 eV were 0.4 off and the worst 1.7."}, "notes": ["Only the nearest neighbours are listed, so longer bonds may be left out.", "The remaining notes are on the crystal's structure and ground state.", "The gap in r²SCAN+rVV10 is typically 20 to 30% too narrow, by our tests."], "caution": "Some of these results are doubtful; see the notes after them.", "values": {"host_band_gap_eV": 1.99, "stable_charges": [1, -1], "transition_levels": [{"charges": "+1/-1", "above_valence_band_eV": 1.5, "below_conduction_band_eV": 0.48}]}, "structure": {"cell": {"a": 7.219, "b": 12.406, "c": 7.826, "beta": 108.19}, "sites": [["Sr", "2a", 0, 0, 0], ["Sr", "4g", 0, 0.3234, 0], ["Sr", "4h", 0, 0.1651, 0.5], ["P", "4i", 0.2891, 0, 0.7391], ["P", "4i", 0.4481, 0, 0.3393], ["P", "8j", 0.2245, 0.3527, 0.7352]], "relaxed_in": "r²SCAN+rVV10", "starting_structure": "a calculated one, made by putting other elements into a structure from the Materials Project or the Crystallography Open Database and relaxing it with the learned potential PET-OMat"}, "ground_state": {"method": "r²SCAN+rVV10", "program": "our DFT code", "energy_above_hull_meV_per_atom": 5, "magnetic_order": "none"}, "notes_on_the_results": {"notes": ["Charges from +1 to −1 were calculated, in a supercell of 52 atoms whose images lie 11.4 Å apart. There, at one mean-value k-point, away from Γ, VASP relaxed twelve defect structures with PBEsol, and then, with r²SCAN+rVV10, the best at each charge that the defect held. A relaxation stops, often at its first step in the second functional, once it is predicted to gain under 4 meV more in the first or 8 meV in the second, and that gain is counted. One that runs out of steps may have up to 50 meV left. The size correction (after Kumagai and Oba) uses a static permittivity of 14 to 23 by axis. Of three sites it is on the one that is lowest at a charge of +1, by 0.16 and 5.27 eV in PBEsol. Its other charges were started only there, and on another site its levels may differ.", "VASP then ran DD-RSH-CAM on three of the defect's structures and on the perfect cell, with the atoms held. Those are the states that were stable in r²SCAN or might become so, and the hybrid hasn't tested any other charge. The valence-band top is the perfect cell's highest level, moved by r²SCAN's step from its k-point to the true top, and the gap of 2.0 eV is DD-RSH-CAM's by our DFT code. DD-RSH-CAM's share of exact exchange falls from 100% at short range to 13% at long range, which is the inverse of the crystal's electronic permittivity, and is half way between at 0.4 Å.", "As the Fermi level rises through the gap, the defect's charge goes from +1 to −1. (+1/−1) lies 1.50 eV above the valence-band top and 0.48 eV below the conduction-band bottom. It takes more than one electron at once (negative U), and there the charge 0 lies 0.46 eV higher by a hydrogen-like estimate.", "Counting from the valence-band top, the study from r²SCAN+rVV10's energies, in HSE06's gap of 1.9 eV, has (+1/−1) at 1.20 eV. That puts (+1/−1) 0.67 eV below HSE06's conduction-band bottom.", "At a charge of +1, it has 1 P at 1.60 Å, where P had 1 P at 2.17 Å, and lies 0.7 Å off the site. At a charge of −1, it has 5 Sr at 2.39 to 2.71 Å, where P had 1 P at 2.17 Å (of which 1 P is now 3.28 Å away), and lies 0.9 Å off the site.", "At a charge of +1, DD-RSH-CAM leaves a force of 1.3 eV/Å, net of any in the perfect cell, on an atom, so that state might gain up to some tenths of an eV by relaxing."]}, "run_times": {"this_property": ["Our DFT code, r²SCAN DFPT permittivity and Born charges with their ground state (13 atoms, 84 k-points, further k-points of its own for the field's response): 5 s on one H100 GPU.", "Our DFT code, RPA@r²SCAN dielectric matrix at one q-point with its ground state (13 atoms, 3 k-points, 1,389 empty bands, 150 eV screening cutoff): 43 s on 16 vCPUs (Intel Xeon).", "Our DFT code, DD-RSH-CAM single point (13 atoms, 48 k-points): 1.8 min on 16 vCPUs (Intel Xeon).", "Our DFT code, DD-RSH-CAM's screened stand-in single point with band energies (13 atoms, 48 k-points, bands at 6 k-points): 2.9 min on 16 vCPUs (Intel Xeon).", "Our DFT code, r²SCAN single point, 2 runs (13 atoms): 5 s (30 k-points) and 23 s (120 k-points) on 4 vCPUs (AMD EPYC).", "Our DFT code, r²SCAN single point with band energies, 2 runs (13 atoms, 30 k-points): 6 s (bands at 46 k-points) and 10 s (bands at 78 k-points) on 16 vCPUs (AMD EPYC).", "Our DFT code, r²SCAN single point with band energies, 2 runs (13 atoms, 30 k-points): 13 s (bands at 10 k-points) and 14 s (bands at 30 k-points) on 4 vCPUs (AMD EPYC).", "Our DFT code, HSE06 single point with band energies (13 atoms, 48 k-points, bands at 6 k-points): 2.8 min on 16 vCPUs (AMD EPYC).", "Our DFT code, r²SCAN single point with band energies (13 atoms, 63 k-points, bands at 4 k-points): 12 s on 4 vCPUs (Intel Xeon).", "Our DFT code, r²SCAN DFPT Γ-point phonons, permittivity and Born charges with their ground state (13 atoms, 84 k-points, further k-points of its own for the field's response): 74 s on 16 vCPUs (AMD EPYC).", "pydefect, finite-size charge corrections, 22 runs: 2 to 3 s each on 4 vCPUs, summing to 47 s.", "Its runs, timed or not, include those on the perfect crystal, and the semilocal search for the defect's structures."]}}